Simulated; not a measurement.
{"formula": "K2PrCl5", "space_group": "Pnma", "property": "effective masses", "method": {"name": "r²SCAN+rVV10 without spin–orbit coupling or phonons, as the bare bands' conductivity masses, averaged over each edge's carriers at 300 K", "program": "Our DFT code and BoltzTraP2 26.3.1"}, "notes": ["A carrier's mass is the harmonic mean over directions.", "The distance to the next band is the least at one k-point, among the states within 0.1 eV of the edge.", "Real 4f levels, which are left out, can lie within the gap, and then take the place of a band edge.", "Coordinates of k are in the reciprocal axes of the conventional cell.", "The remaining notes are on the crystal's structure and ground state.", "Pr is calculated as trivalent, with its 4f electrons held in the core, so their moment and levels are left out. Its PAW file is pslibrary's, regenerated with an added f projector that was set by agreement with VASP.", "The gap in r²SCAN+rVV10 is usually too narrow, but the 4f levels that are left out, above all Pr's and Tb's, can really lie inside a wide gap, and make the real one narrower still."], "caution": "Some of these results are doubtful; see the notes after them.", "structure": {"cell": {"a": 12.538, "b": 8.75, "c": 7.908}, "sites": [["K", "8d", 0.1718, 0.0058, 0.0524], ["Pr", "4c", 0.0075, 0.25, 0.5799], ["Cl", "4c", 0.0057, 0.25, 0.9344], ["Cl", "4c", 0.184, 0.25, 0.3664], ["Cl", "4c", 0.2898, 0.25, 0.8319], ["Cl", "8d", 0.0796, 0.545, 0.6692]], "relaxed_in": "r²SCAN+rVV10", "starting_structure": "a calculated one from the Materials Project"}, "values": {"electron_mass_mₑ": 3.4, "electron_masses_by_direction_mₑ": {"along a": 1.9, "along b": 4.3, "along c": 7.9}, "electron_density_of_states_mass_mₑ": 4.8, "effective_density_of_conduction_states_at_300_K_per_cm3": 2.6e+20, "conduction_bottom_at": "zone-boundary point k = (0, 0, 0.5)", "distance_to_the_next_conduction_band_eV": 0.0, "hole_mass_mₑ": 4.5, "hole_masses_by_direction_mₑ": {"along a": 1.6, "along c": 43, "along b": 49}, "hole_density_of_states_mass_mₑ": 8.3, "effective_density_of_valence_states_at_300_K_per_cm3": 6e+20, "valence_top_at": "Γ", "distance_to_the_next_valence_band_eV": 0.0}, "ground_state": {"method": "r²SCAN+rVV10", "program": "our DFT code", "energy_above_hull_meV_per_atom": 0, "magnetic_order_without_4f_moments": "none"}, "notes_on_the_results": {"notes": ["Two bands meet at the conduction bottom."], "on_the_method": {"known_error": "We have no test on bands as narrow as its electrons' and holes', whose masses depend strongly on the functional, and whose real carriers often hop as small polarons."}}, "run_times": {"this_property": ["Our DFT code, r²SCAN+rVV10 single point with band energies, 7 runs (32 atoms, 18 k-points): from 13 s (bands at 1 k-point) to 2.1 min (bands at 320 k-points) on 16 vCPUs (AMD EPYC), summing to 6.6 min.", "BoltzTraP2, band interpolation and Boltzmann transport (32 atoms, 24 bands, 382 irreducible k-points): 14 s on 4 vCPUs (AMD EPYC).", "Together these used 1.8 vCPU-hours."]}}